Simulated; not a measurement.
{"formula": "LaMg5Ni2", "space_group": "Immm", "property": "relaxed structure and formation energy", "method": {"name": "r²SCAN", "program": "dft", "known_error": "On alloys and other crystals with few anions or none in our tests, it missed measured formation enthalpies by 0.05 eV per atom and volumes by 1.5% on average. Its competing phases and elements may have used any of our builds. Put on one zero, their energies agreed within 0.13 meV per atom in nine of ten, but about one magnetic run in fifty ended in another state."}, "notes": ["A learned potential took the relaxation's first steps, and DFT finished it. No distortion of lower symmetry was looked for, except any that an order of spins or orbitals brings, so the crystal may be unstable against one.", "The hull is built from a list of measured and predicted phases of these elements, in the same method. Most of those were relaxed by a learned potential and then loosely by DFT, which in a few left the potential's cell as it was.", "In our tests the cohesive energies of 22 transition metals missed by 0.4 eV per atom on average, and a compound carries its elements' errors in proportion.", "The states at the Fermi level are averaged over about 0.1 eV.", "A label such as Mg1 counts that element's sites, in the structure's order.", "The formation energy is relative to double hcp La, hcp Mg and ferromagnetic fcc Ni.", "Our list of phases has no other structure of this formula, so none was compared."], "structure": {"cell": {"a": 4.149, "b": 8.147, "c": 9.787}, "sites": [["La", "2a", 0, 0, 0], ["Mg", "2d", 0.5, 0, 0.5], ["Mg", "8l", 0, 0.1836, 0.3353], ["Ni", "4j", 0.5, 0, 0.2311]], "relaxed_in": "r²SCAN", "before_relaxation": {"source": "a calculated one from the Alexandria database", "space_group": "Immm", "cell": {"a": 4.134, "b": 8.185, "c": 9.87}, "sites": [["La", "2a", 0, 0, 0], ["Mg", "2d", 0.5, 0, 0.5], ["Mg", "8l", 0, 0.1839, 0.3369], ["Ni", "4j", 0.5, 0, 0.2294]]}}, "values": {"formation_energy_eV_per_atom": -0.117, "energy_above_hull_meV_per_atom": 39, "cohesive_energy_eV_per_atom": 2.84, "band_gap_eV": 0.0, "states_at_fermi_level_per_eV_per_atom": 0.63, "unenhanced_sommerfeld_coefficient_mJ_per_K2_per_mol_of_atoms": 1.48, "density_g_per_cm3": 3.79, "volume_Å3_per_atom": 20.68, "magnetic_order": "none", "dimensions_of_bonding": 3, "is_polar": false, "nearest_neighbours_Å": {"Mg–Ni": 2.63, "La–Ni": 3.07}, "neighbours": {"La": "4 Ni at 3.07 Å and 12 Mg (4 at 3.61 and 8 at 3.68 Å)", "Mg1": "2 Ni at 2.63 Å (180° apart) and 8 Mg at 3.02 Å", "Mg2": "3 Ni (1 at 2.66 and 2 at 2.75 Å), 6 Mg at 2.87 to 3.22 Å and 3 La (1 at 3.61 and 2 at 3.68 Å)", "Ni": "7 Mg (1 at 2.63, 2 at 2.66 and 4 at 2.75 Å) and 2 La at 3.07 Å"}, "lowest_mixture_of_other_formulas": [{"formula": "LaMg2Ni", "space_group": "Cmcm", "share_of_atoms": 0.441, "formation_energy_eV_per_atom": -0.208, "structure_is_from": "the Materials Project"}, {"formula": "Mg2Ni", "space_group": "P6_222", "share_of_atoms": 0.419, "formation_energy_eV_per_atom": -0.123, "structure_is_from": "the Materials Project"}, {"formula": "La2Mg17", "space_group": "P6_3/mmc", "share_of_atoms": 0.14, "formation_energy_eV_per_atom": -0.093, "structure_is_from": "the Materials Project"}], "energy_above_that_mixture_meV_per_atom": 39}, "notes_on_the_results": {"notes": ["The relaxed crystal is itself among the listed phases, one from Alexandria.", "No lower state came from starting with parallel or opposed spins."]}, "run_times": {"relaxation_and_ground_state": ["The learned potential PET-OMat, first guess at the structure, which DFT may not use (8 atoms): 15 s on 4 vCPUs (Intel Xeon).", "r²SCAN single point, 7 runs (8 atoms): from 11 s (72 k-points, spin-polarised) to 34 s (288 k-points, spin-polarised, light settings) on 4 vCPUs (AMD EPYC), summing to 2.4 min.", "r²SCAN single point, 4 runs (16 atoms, 144 k-points, spin-polarised, light settings): 11 to 24 s each on 16 vCPUs, summing to 61 s.", "r²SCAN relaxation (8 atoms, 288 k-points, 5 steps): 11 s on 16 vCPUs (AMD EPYC).", "r²SCAN single point with band energies (8 atoms, 288 k-points, bands at 210 k-points): 9 s on 16 vCPUs (AMD EPYC).", "Together these used 32 vCPU-minutes."]}}